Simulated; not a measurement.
{"material": "amorphous Si₃₂Ge₂₉Se₃₉", "family": "selector and phase-change alloys", "design": {"base": "Se", "second": "Ge", "second_percent": 29, "third": "Si", "third_percent": 32, "fourth": null, "fourth_percent": 0}, "nominal_atomic_percent": {"Ge": 29.0, "Se": 39.0, "Si": 32.0}, "method": "One cell of this glass, which learned potentials quenched from the melt and DFT then relaxed. One cell's values scatter about the glass's. The melts were cooled under a load, which was chosen to bring six trial glasses near their measured densities. So fast a quench leaves more disorder than a real glass has, and the composition may really crystallise or unmix. VASP then calculated the cells in r²SCAN+rVV10 at one k-point, without spin. A cell counts as relaxed if no force is over 0.15 eV/Å. A learned potential proposes how the ions follow a strain or a field, and directions in which it slides are pinned. That can leave one cell's modulus a fifth too high. The moduli are Voigt's averages, an upper bound. Neighbours are counted within 0.4 Å of the sum of their covalent radii but not across four-membered rings, and their means are over the atoms. The mean bond length averages each kind of bond's median. The formation energy is from the elements' crystals and molecules, whose runs had their own cutoff and k-meshes, with no correction. The electrons' responses are plain r²SCAN's. The spectrum is of independent electrons on a finer mesh, with the empty bands raised by HSE06's shift. Tauc's line is fitted where α is 100,000 to 400,000 per cm. The index is at 1550 nm, from that spectrum alone. The index leaves out the defects' absorption, below the Tauc gap or under 0.25 eV in r²SCAN. A nearly gapless cell's index can be a fifth from the others'.", "check_against_measurements": {"summary": "Against measurements on chalcogenide films and glasses, this method's mean error, and its root-mean-square error in a change, were: density 3% low and 4% (32 cases, and 1 with no value); Young's modulus 14% low and 20% (32 cases); index 7% high and 11% (18 cases); dielectric constant κ 4% high and 24% (8 cases, and 2 with no value); Tauc gap 22% low and 29% (27 cases). Over amorphous materials of all sorts, they were 1% high and 2% for 50 bond lengths, and 1% high and 13% for 53 coordination numbers. Between like materials the Tauc gap did no better than predicting no change. There were too few cases to judge dielectric constant κ. No formation energy or thermal conductivity was compared.", "properties": {"density": {"bar": "met", "least_change_taken_as_resolved": "10%"}, "Young's modulus": {"bar": "missed, with an error in a change of 20%, against a bar of 13% and 44% for predicting no change", "least_change_taken_as_resolved": "22%"}, "refractive index": {"bar": "missed, with an error in a change of 11%, against a bar of 3.5% and 22% for predicting no change", "least_change_taken_as_resolved": "13%"}, "mean bond length": {"bar": "missed, with an error in a change of 2.7% among films, against a bar of 2% and 22% for predicting no change", "least_change_taken_as_resolved": "4%"}, "mean coordination number": {"bar": "missed, with an error in a change of 13% (15% among films), against a bar of 10% and 69% for predicting no change", "least_change_taken_as_resolved": "17%"}}, "failed": {"Tauc gap, between like materials": "an error in a change of 29%, against a bar of 9% and 24% for predicting no change"}}, "atoms_in_the_cell": {"Ge": 29, "Se": 39, "Si": 32}, "density_g_per_cm3": 3.983, "youngs_modulus_gpa": 45.85, "mean_coordination": 3.22, "mean_bond_length_angstrom": 2.387, "formation_energy_ev_per_atom": -0.097, "refractive_index": 3.272, "tauc_gap_ev": 1.003, "bulk_modulus_gpa": 32.008, "shear_modulus_gpa": 18.176, "hse06_gap_between_levels_at_gamma_ev": 0.506, "failures": ["It gave no response to a field. Its ε∞ was very uneven or far too large, as a level in the gap can make it, and is left out."], "structure_from_the_learned_potential": {"cubic_cell_side_angstrom": 13.693, "positions_angstrom": {"Ge": [[0.022, 0.711, 2.226], [4.301, 11.456, 7.786], [11.187, 0.616, 5.17], [4.511, 3.509, 6.345], [0.086, 0.404, 4.676], [9.119, 0.744, 3.53], [5.643, 2.58, 4.338], [3.939, 13.176, 5.872], [7.142, 12.347, 0.576], [4.408, 13.442, 11.026], [13.309, 4.199, 8.712], [7.842, 3.43, 9.429], [4.918, 12.895, 13.408], [0.549, 13.194, 12.016], [1.583, 0.735, 0.338], [4.419, 7.415, 13.2], [12.428, 1.089, 11.051], [5.145, 0.174, 3.666], [3.906, 0.659, 1.344], [7.376, 9.948, 5.67], [11.065, 1.784, 7.45], [9.736, 7.977, 1.37], [2.504, 5.488, 7.456], [3.709, 10.762, 13.367], [7.971, 2.988, 3.458], [2.316, 10.859, 9.252], [3.033, 1.594, 6.782], [2.141, 13.106, 10.155], [2.038, 2.687, 10.565]], "Se": [[9.632, 10.289, 8.715], [5.529, 9.547, 12.227], [0.214, 10.778, 8.06], [7.491, 12.259, 6.323], [8.752, 8.642, 12.989], [0.013, 10.841, 12.13], [5.629, 5.595, 11.92], [1.431, 2.355, 5.166], [7.314, 2.376, 1.119], [7.479, 1.341, 8.182], [10.833, 8.164, 5.656], [5.818, 12.207, 9.541], [11.233, 11.984, 5.886], [0.687, 10.274, 1.972], [3.075, 6.578, 5.118], [10.064, 11.96, 11.924], [9.551, 4.647, 5.89], [8.737, 5.921, 2.388], [8.671, 1.54, 11.931], [6.28, 9.061, 2.129], [2.781, 7.515, 1.905], [12.886, 6.62, 2.884], [2.024, 12.004, 5.042], [4.395, 3.982, 2.804], [1.491, 4.963, 10.018], [13.366, 5.301, 6.515], [8.223, 7.179, 8.314], [12.036, 12.885, 1.484], [9.882, 9.973, 2.7], [4.458, 2.486, 10.891], [6.606, 6.729, 4.944], [9.34, 5.07, 12.511], [12.815, 2.929, 2.613], [12.763, 6.734, 12.583], [4.925, 6.291, 8.439], [2.34, 7.814, 11.847], [2.133, 7.823, 8.46], [11.801, 7.474, 9.287], [2.349, 4.619, 13.501]], "Si": [[9.515, 0.382, 8.55], [5.075, 2.753, 1.049], [7.682, 5.663, 6.658], [1.65, 1.216, 8.723], [12.46, 7.397, 7.121], [11.482, 4.952, 11.749], [1.768, 8.527, 5.005], [13.084, 1.79, 8.773], [11.254, 2.751, 0.949], [11.338, 5.235, 9.426], [9.518, 12.107, 7.346], [10.189, 0.251, 10.786], [12.472, 2.953, 12.588], [7.296, 12.743, 2.989], [4.447, 3.908, 12.808], [2.126, 10.05, 11.632], [7.122, 9.95, 0.178], [6.174, 4.341, 7.845], [4.877, 7.381, 6.345], [10.174, 4.867, 0.942], [9.006, 13.444, 13.336], [9.11, 8.834, 7.043], [5.009, 9.728, 6.148], [1.139, 2.786, 12.844], [11.707, 6.652, 0.897], [3.005, 9.817, 1.951], [0.823, 8.203, 2.898], [0.651, 8.77, 7.07], [7.709, 10.416, 3.365], [10.278, 0.642, 1.408], [3.336, 10.17, 4.386], [9.891, 3.878, 8.057]]}}, "structure_relaxed_by_dft": {"cubic_cell_side_angstrom": 13.639, "positions_angstrom": {"Ge": [[0.0, 0.685, 2.275], [4.264, 11.366, 7.788], [11.142, 0.522, 5.18], [4.451, 3.628, 6.273], [0.073, 0.283, 4.693], [9.145, 0.617, 3.511], [5.68, 2.588, 4.383], [4.011, 13.146, 5.953], [7.126, 12.24, 0.61], [4.412, 13.415, 10.997], [13.261, 4.213, 8.68], [7.797, 3.438, 9.438], [4.93, 12.828, 13.363], [0.527, 13.114, 12.041], [1.614, 0.719, 0.439], [4.458, 7.305, 13.175], [12.354, 1.075, 11.04], [5.204, 0.152, 3.717], [3.963, 0.644, 1.391], [7.3, 9.849, 5.677], [11.028, 1.819, 7.391], [9.73, 7.965, 1.358], [2.44, 5.539, 7.447], [3.669, 10.717, 13.309], [8.005, 2.882, 3.528], [2.315, 10.848, 9.265], [3.073, 1.63, 6.789], [2.127, 13.082, 10.179], [2.034, 2.669, 10.552]], "Se": [[9.466, 10.267, 8.754], [5.5, 9.449, 12.195], [0.306, 10.92, 7.926], [7.466, 12.219, 6.216], [8.721, 8.567, 12.918], [13.61, 10.735, 12.043], [5.688, 5.52, 11.875], [1.455, 2.233, 5.104], [7.379, 2.377, 1.154], [7.402, 1.381, 8.088], [10.704, 8.18, 5.644], [5.828, 12.174, 9.493], [11.2, 11.857, 5.943], [0.643, 10.317, 1.974], [2.975, 6.569, 5.07], [10.024, 11.872, 11.859], [9.546, 4.656, 5.847], [8.684, 5.941, 2.364], [8.447, 1.411, 11.794], [6.242, 8.941, 2.124], [2.657, 7.489, 1.811], [12.765, 6.645, 2.937], [2.273, 12.266, 4.503], [4.468, 4.006, 2.815], [1.457, 4.94, 10.07], [13.287, 5.341, 6.476], [8.197, 7.095, 8.334], [12.018, 12.881, 1.271], [9.819, 10.004, 2.625], [4.488, 2.44, 10.818], [6.579, 6.747, 4.928], [9.342, 5.01, 12.43], [12.761, 2.924, 2.642], [12.79, 6.704, 12.59], [4.886, 6.32, 8.418], [2.448, 7.741, 11.709], [2.022, 7.855, 8.431], [11.755, 7.484, 9.271], [2.401, 4.582, 13.436]], "Si": [[9.439, 0.418, 8.475], [5.13, 2.726, 1.088], [7.637, 5.617, 6.634], [1.636, 1.212, 8.687], [12.365, 7.429, 7.079], [11.492, 4.936, 11.694], [1.702, 8.55, 4.969], [13.028, 1.796, 8.739], [11.221, 2.762, 0.963], [11.295, 5.249, 9.387], [9.437, 12.052, 7.342], [10.089, 0.215, 10.708], [12.457, 2.953, 12.566], [7.286, 12.624, 3.01], [4.503, 3.832, 12.767], [2.107, 9.952, 11.591], [7.096, 9.865, 0.181], [6.136, 4.33, 7.835], [4.81, 7.332, 6.294], [10.122, 4.854, 0.946], [8.943, 13.361, 13.266], [9.005, 8.783, 7.083], [4.925, 9.677, 6.128], [1.175, 2.74, 12.837], [11.674, 6.609, 0.914], [2.957, 9.769, 1.906], [0.75, 8.219, 2.888], [0.595, 8.836, 7.0], [7.649, 10.307, 3.367], [10.229, 0.654, 1.353], [3.309, 10.151, 4.314], [9.828, 3.89, 8.026]]}}, "run_times": ["melt and quench on a learned NEP in LAMMPS, and an anneal on PET-MAD-S 1.6, 6 runs (100 atoms): 1,211 to 1,248 s each on 4 vCPUs (AMD EPYC).", "r²SCAN+rVV10 relaxation in VASP, 6 runs (100 atoms): 300 to 1,128 s each on 16 vCPUs (AMD EPYC, Intel Xeon).", "r²SCAN response to a field in VASP, 4 runs (100 atoms): 918 to 1,867 s each on 16 vCPUs (AMD EPYC, Intel Xeon).", "r²SCAN+rVV10 force constants in VASP, 4 runs (100 atoms): 436 to 519 s each on 16 vCPUs (AMD EPYC, Intel Xeon).", "r²SCAN+rVV10 elastic constants in VASP, 6 runs (100 atoms): 634 to 904 s each on 16 vCPUs (AMD EPYC, Intel Xeon).", "HSE06 levels in VASP, 4 runs (100 atoms): 158 to 271 s each on 16 vCPUs (AMD EPYC, Intel Xeon).", "r²SCAN optical spectrum in VASP, 4 runs (100 atoms): 531 to 734 s each on 16 vCPUs (AMD EPYC)."]}